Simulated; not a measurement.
{"formula": "CuNiSe2", "space_group": "Pc", "property": "magnetic ground state among collinear orders", "method": {"name": "r²SCAN", "program": "dft", "known_error": "On metals of V to Ni other than oxides and halides in our tests, it told rightly whether a magnet has a net moment or is an antiferromagnet in 82 of 96, made strong magnets' net moments 14% too large on average, and gave moments to 13 of 22 that have no magnetic order. Its competing phases and elements may have used any of our builds. Put on one zero, their energies agreed within 0.13 meV per atom in nine of ten, but about one magnetic run in fifty ended in another state."}, "notes": ["The moments are spins alone, and a site's is that within a sphere whose radius is about 0.4 of its atom's shortest bond.", "A label such as Se2 counts that element's sites, in the structure's order.", "Moments that are too large can reverse the polarisation's sign, as they do in iron.", "In our tests r²SCAN made most magnetic metals' net moments too large, a few by over half. A weak moment can be several times too large, and even a large one may not be real.", "Without a U, r²SCAN can turn an insulating sulfide or selenide with moments into a metal, as r²SCAN did GaV₄S₈ in our tests, though most such metals had no gap in HSE06 either."], "caution": "Some of these results are doubtful; see the notes after them.", "structure": {"cell": {"a": 4.058, "b": 5.995, "c": 5.753, "beta": 106.44}, "sites": [["Cu", "2a", 0, 0.0404, 0], ["Ni", "2a", 0.3463, 0.4614, 0.0995], ["Se", "2a", 0.4275, 0.1902, 0.8074], ["Se", "2a", 0.9203, 0.3341, 0.2987]], "relaxed_in": "r²SCAN", "starting_structure": "a calculated one from the Alexandria database"}, "values": {"magnetic_order": "ferromagnetic", "kind_of_order_is_decided_in_this_method": false, "net_moment_μB_per_formula_unit": 0.61, "magnetisation_T": 0.11, "site_moments_μB": {"Ni": 0.53, "Se2": 0.05}, "spin_polarisation_at_fermi_level_percent": -1, "list_of_orders": [{"order": "parallel spins", "energy_meV_per_magnetic_atom": 0}, {"order": "spins opposed in half of the Ni–Ni pairs at 2.91 Å, all at 4.06 Å and all at 6.00 Å", "energy_meV_per_magnetic_atom": 2.7}, {"order": "spins opposed in all of the Ni–Ni pairs at 2.91 Å, all at 4.06 Å and all at 6.00 Å", "energy_meV_per_magnetic_atom": 4.9}, {"order": "spins opposed in none of the Ni–Ni pairs at 2.91 Å, all at 4.06 Å and all at 6.00 Å", "energy_meV_per_magnetic_atom": 5.4}]}, "ground_state": {"method": "r²SCAN", "program": "dft", "energy_above_hull_meV_per_atom": 80}, "notes_on_the_results": {"notes": ["By their coarse meshes of k-points, the list's energies can be several meV off.", "The polarisation is averaged over about 0.1 eV, and is negative since it favours the minority spin.", "Another structure of this formula, one from Alexandria in space group P-1, lies 46 meV per atom below the crystal.", "The magnetic order is undecided, since the lowest states are too close to rank with confidence. One of them has opposed spins and no net moment, and the values are for another.", "This is the lowest state found from 15 collinear starts. The list's distances and energies, per Ni, are from rougher runs with fewer k-points, on the structure relaxed from parallel spins. With the two compared states relaxed and with the full k-points, the best other state lies 3.5 meV per Ni higher. The list leaves out further states, from +5.6 up."]}}